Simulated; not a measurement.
{"formula": "SrSiF", "space_group": "R-3m", "property": "effective masses", "method": {"name": "r²SCAN without spin–orbit coupling or phonons, as the bare bands' conductivity masses, averaged over each edge's carriers at 300 K", "program": "The DFT code and BoltzTraP2 26.3.1", "known_error": "In our tests against HSE06 with spin–orbit coupling, r²SCAN's mean masses were 8% off for the electrons of 12 semiconductors and 13% off for the holes of nine, which were mostly too light."}, "notes": ["A carrier's mass is the harmonic mean over directions.", "The distance to the next band is the least at one k-point, among the states within 0.1 eV of the edge.", "Coordinates of k are in the reciprocal axes of the conventional cell.", "The remaining notes are on the crystal's structure and ground state.", "The gap in r²SCAN is typically 20 to 30% too narrow, by our tests."], "values": {"electron_mass_mₑ": 0.33, "electron_masses_by_direction_mₑ": {"in the ab plane": 0.23, "along c": 2.6}, "electron_density_of_states_mass_mₑ": 1.7, "effective_density_of_conduction_states_at_300_K_per_cm3": 5.4e+19, "conduction_bottom_at": "zone-boundary point k = (0, 0.5, 1)", "distance_to_the_next_conduction_band_eV": 0.64, "hole_mass_mₑ": 1.8, "hole_masses_by_direction_mₑ": {"in the ab plane": 2.7, "along c": 1.1}, "hole_density_of_states_mass_mₑ": 6.2, "effective_density_of_valence_states_at_300_K_per_cm3": 3.9e+20, "valence_top_at": "near k = (0.1, 0.07, 1.48)", "distance_to_the_next_valence_band_eV": 0.35}, "structure": {"cell": {"a": 3.979, "c": 27.157}, "sites": [["Sr", "6c", 0, 0, 0.2303], ["Si", "6c", 0, 0, 0.3509], ["F", "6c", 0, 0, 0.136]], "relaxed_in": "r²SCAN", "starting_structure": "a calculated one from the Alexandria database"}, "ground_state": {"method": "r²SCAN", "program": "dft", "energy_above_hull_meV_per_atom": 56, "magnetic_order": "none"}, "run_times": {"this_property": ["r²SCAN single point with band energies, 5 runs (6 atoms, 100 k-points): from 5 s (bands at 1 k-point) to 15 s (bands at 269 k-points) on 4 vCPUs (AMD EPYC), summing to 45 s.", "r²SCAN single point with band energies, 2 runs (6 atoms, 100 k-points, bands at 320 k-points): 7 s each on 16 vCPUs (AMD EPYC).", "BoltzTraP2, band interpolation and Boltzmann transport (6 atoms, 4 bands, 724 irreducible k-points): 39 s on 4 vCPUs (Intel Xeon).", "Together these used 9.3 vCPU-minutes."]}}